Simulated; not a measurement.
{"formula": "NdCoSi", "space_group": "P4/nmm", "property": "altermagnetism and spin splitting", "method": {"name": "r²SCAN", "program": "our DFT code", "known_error": "Its classing of a given order agreed with a second analysis for all 137 antiferromagnets in our tests, so it is as sure as the calculated order and structure."}, "notes": ["In the calculated order, spins are opposed in half of the Co–Co pairs at 2.85 Å and in all at 4.03 Å. The real crystal's pattern can be another.", "The class leaves out the moments of the 4f electrons that are held in the core, and so holds only while those have no order of their own.", "The remaining notes are on the crystal's structure and ground state.", "Nd is calculated as trivalent, with its 4f electrons held in the core, so their moment and levels are left out. Its PAW file is pslibrary's, regenerated with an added f projector that was set by agreement with VASP.", "r²SCAN can give a metal moments that are too large, or that the real one lacks, and can choose the wrong order."], "caution": "The crystal's structure or ground state is in some doubt; see the notes after the results.", "structure": {"origin_choice": 2, "cell": {"a": 4.033, "c": 7.024}, "sites": [["Nd", "2c", 0.25, 0.25, 0.31], ["Co", "2a", 0.75, 0.25, 0], ["Si", "2c", 0.25, 0.25, 0.8327]], "relaxed_in": "r²SCAN", "starting_structure": "a calculated one from the Materials Project"}, "values": {"is_altermagnet_without_4f_moments": false, "largest_spin_moment_within_a_sphere_without_4f_moments_μB": 0.87}, "ground_state": {"method": "r²SCAN", "program": "our DFT code", "energy_above_hull_meV_per_atom": 0, "magnetic_order_without_4f_moments": "antiferromagnetic"}, "notes_on_the_results": {"notes": ["It isn't an altermagnet, since a translation takes one spin's atoms to the other's, which makes the two spins' bands the same at every k-point. None of the orders that were searched is one.", "The remaining notes are on the crystal's structure and ground state.", "Learned potentials relaxed some other structures of this formula and put them higher, and DFT didn't calculate them, so one may still be lower.", "In its magnetic order, a distortion strains the crystal by up to 0.9%, which is averaged out in the structure that is given."]}}